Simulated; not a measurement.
{"formula": "Y2S3", "space_group": "Pnma", "property": "point defect", "of": {"defect": "Ca on Y's site", "site": ["Y", "4c", 0.1916, 0.25, 0.5046]}, "method": {"name": "r²SCAN supercell at one k-point, searched from several starting structures in PBEsol, corrected for its size, and set against HSE06's band edges", "program": "VASP 6.6.1, with our DFT code for the band edges and the permittivity, and pydefect 0.10.1 for the correction", "known_error": "Twenty-four acceptors' levels were 0.26 eV from measured ones on average, and mostly too deep; formation energies were 0.5 eV off for Schottky and Frenkel pairs, nearly all in halides, and a like calculation of neutral oxygen vacancies was 0.8 eV off."}, "notes": ["This Ca has no valence electron left to give once the defect's charge is −1, so at +1 the further holes are on the host's atoms. Only the nearest neighbours are listed, so longer bonds may be left out.", "The remaining notes are on the crystal's structure and ground state.", "A real form can lie above another if it is made at high pressure or temperature. DFT can also misrank two forms, as r²SCAN puts rutile above anatase, and hcp Co above bcc."], "caution": "Some of these results are doubtful; see the notes after them.", "structure": {"cell": {"a": 10.638, "b": 3.872, "c": 10.512}, "sites": [["Y", "4c", 0.0099, 0.25, 0.1869], ["Y", "4c", 0.1916, 0.25, 0.5046], ["S", "4c", 0.1188, 0.25, 0.9445], ["S", "4c", 0.273, 0.25, 0.1949], ["S", "4c", 0.4535, 0.25, 0.8729]], "relaxed_in": "r²SCAN", "starting_structure": "a calculated one from the Materials Project"}, "values": {"host_band_gap_eV": 1.45, "stable_charges": [-1], "further_charges_may_be_stable": true, "transition_levels": [], "formation_energy_with_fermi_level_at_valence_band_top_eV": {"-1": 1.47}, "formation_energy_with_fermi_level_in_mid_gap_eV": 0.74, "growth_for_these_energies": {"favours_the_defect": "most", "chemical_potentials_from_elements_at_0_K_eV": {"Ca": -4.95, "Y": -5.88}, "in_equilibrium_with": ["solid YS₂ from OQMD", "solid CaY₂S₄ from the Materials Project"]}}, "ground_state": {"method": "r²SCAN", "program": "our DFT code", "energy_above_hull_meV_per_atom": 17, "magnetic_order": "none"}, "notes_on_the_results": {"notes": ["Charges from +1 to −1 were calculated, in a supercell of 60 atoms whose images lie 10.5 Å apart. There, at one mean-value k-point, away from Γ, VASP relaxed ten defect structures with PBEsol, and then, with r²SCAN, the best at each charge that the defect held. A relaxation stops, often at its first step in the second functional, once it is predicted to gain under 4 meV more in the first or 8 meV in the second, and that gain is counted. One that runs out of steps may have up to 50 meV left. The size correction (after Kumagai and Oba) uses a static permittivity of 16.5 to 18.2 by axis. Of two sites it is on the one that is lowest at a charge of −1, by 0.07 eV in PBEsol. Its other charges were started only there, and on another site its levels may differ.", "Aligned by the mean electrostatic potential, HSE06's valence-band top lies 0.37 eV below r²SCAN's, and its conduction-band bottom 0.08 eV above r²SCAN's, whose gap is 1.00 eV with the supercell's settings. Unless it is said below, a deep level stays put while those edges move, so its depth changes by that edge's shift.", "At a charge of −1, it has 8 S at 2.86 to 3.56 Å, where Y had 8 S at 2.81 to 3.37 Å. At a charge of +1, it has 8 S at 2.73 to 3.34 Å, where Y had 8 S at 2.81 to 3.37 Å, and one S atom has moved 0.7 Å off its site, and two S have formed a bond of 2.13 Å.", "The following capture's numbers are only for information, and aren't settled, since the energy of one of its two charges isn't. At a charge of 0 the defect can capture an electron from the conduction-band bottom, which frees 1.24 eV. The atoms then move, by 2.4 amu^½ Å in mass-weighted distance, and give 0.60 eV to phonons, so the emission peaks at 0.65 eV. Of that relaxation, 0.14 eV is the correction for the cell's size, mostly for the ions' polarisation beyond it. The motion and its forces are only those within the cell. By the forces that set off that motion, the phonons' mean energy is 33 meV, and so the Huang–Rhys factor is 18. That makes the band 0.33 eV wide at half its height in the cold, and 0.44 eV at 300 K. The two states' parabolas cross 0.18 eV up, which is the classical barrier to capture without light. Any error in HSE06's gap passes into these energies. This capture is at the level (0/−1), 0.21 eV above the valence-band top and 1.24 eV below the conduction-band bottom. That isn't among the levels above, since the state at a charge of 0 misses being stable by 0.09 eV where it comes nearest. In that state the hole traps itself. It is shared by two S, which close from 3.06 to 2.78 Å and hold 34% and 20% of its orbital.", "At a charge of +1, but for the move of the valence-band top to HSE06's, holes are bound hardly more deeply than in the perfect crystal, if at all, and may lie on the host. So that charge isn't counted. Whether a charge more positive than −1 is stable isn't known, since that turns on an energy that this method can't give.", "These numbers aren't settled, and are only for information. With the Fermi level at the valence-band top, the formation energy came out at 0.86 eV at a charge of +1 and 1.26 eV at 0. Counted from the valence-band top, the runs put the level (+1/−1) at 0.30 eV.", "The remaining notes are on the crystal's structure and ground state.", "The crystal lies 17 meV per atom above another structure of this formula, one built by analogy with a form of Tm₂S₃, in space group Ia-3.", "Another structure of this formula, a measured one (COD 4030479) in space group P2_1/m, lies 7 meV per atom below the crystal.", "At its size, the gap in r²SCAN is typically 20 to 40% too narrow, by our tests, and can be under half the real one."]}, "run_times": {"this_property": ["Our DFT code, r²SCAN single point (20 atoms, 24 k-points): 11 s on 4 vCPUs (Intel Xeon).", "Our DFT code, HSE06 single point (20 atoms, 32 k-points): 57 s on 32 vCPUs (Intel Xeon).", "Our DFT code, r²SCAN single point with band energies (20 atoms, 48 k-points, bands at 4 k-points): 18 s on 4 vCPUs (Intel Xeon).", "Our DFT code, r²SCAN DFPT Γ-point phonons, permittivity and Born charges with their ground state (20 atoms, 72 k-points, further k-points of its own for the field's response): 2.7 min on 16 vCPUs (AMD EPYC).", "pydefect, finite-size charge corrections, 16 runs: 2 to 5 s each on 4 vCPUs, summing to 48 s.", "Its runs, timed or not, include those on the perfect crystal, and any on an element, but not those behind its hull of competing phases."]}}